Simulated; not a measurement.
{"formula": "Mg6ZnSn", "space_group": "Amm2", "property": "Bader charges", "method": {"name": "r²SCAN, with Bader's analysis of the density", "program": "our DFT code", "known_error": "In our tests on over 100 crystals, our DFT code's and VASP's mean charges of an element differed by 0.01 e in the median, and by about 0.3 e at most, in perchlorates, where our DFT code's match a calculation with all the electrons."}, "notes": ["A Bader charge is not an oxidation state: in a salt it's usually smaller, and in an alloy it also counts how the atoms share the space.", "Our own script averages the atoms' charges, and gives any maximum of the density on a bond between two like atoms of a non-metal or metalloid to those atoms.", "Electrons between the atoms, as in an electride, count as an atom's unless the density has a maximum there.", "The values leave out spin–orbit coupling."], "caution": "Some of these results are doubtful; see the notes after them.", "structure": {"cell": {"a": 4.97, "b": 6.511, "c": 10.564}, "sites": [["Mg", "2a", 0, 0, 0], ["Mg", "2a", 0, 0, 0.4994], ["Mg", "4d", 0, 0.2376, 0.2465], ["Mg", "4e", 0.5, 0.2495, 0.4219], ["Zn", "2b", 0.5, 0, 0.167], ["Sn", "2b", 0.5, 0, 0.6731]], "relaxed_in": "r²SCAN", "starting_structure": "a calculated one from the Alexandria database"}, "values": {"mean_charges_e": {"Mg": null, "Zn": -2.01, "Sn": -2.66}, "mean_basin_volumes_Å3": {"Mg": 10.1, "Zn": 37.1, "Sn": 48.8}, "electrons_outside_the_atoms_per_formula_unit": null}, "ground_state": {"method": "r²SCAN", "program": "our DFT code", "energy_above_hull_meV_per_atom": 106, "magnetic_order": "none"}, "notes_on_the_results": {"notes": ["The density has maxima away from the nuclei, whose 2.54 electrons per formula unit belong to no atom.", "Some are so faint that a small change of the density could remove them. Mg has +1.20 e with them and about +0.78 without, so its charge is not settled.", "The basins leave out 14% of the cell, where the density is under 0.001 electrons per bohr³ or belongs to no atom.", "The remaining notes are on the crystal's structure and ground state.", "Another structure of this formula, one from Alexandria in space group P4/mmm, lies 48 meV per atom below the crystal."]}, "run_times": {"this_property": ["Our DFT code, r²SCAN single point with Bader charges (8 atoms, 576 k-points): 36 s on 4 vCPUs (Intel Xeon)."]}}